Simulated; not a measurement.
{"formula": "Ca2Mg3In5", "space_group": "Ibam", "property": "plasma frequency and Fermi velocity", "method": {"name": "r²SCAN", "program": "The DFT code and BoltzTraP2 26.3.1", "known_error": "In our tests on 28 metals, its plasma frequencies missed the measured ones by 13% in the median and were mostly too high, most of all in the magnets Fe and FeSn, at 1.7 and 2.6 times the measured."}, "notes": ["BoltzTraP2 interpolated the bands from 463 irreducible k-points. The sums over the Fermi surface are at 300 K, without spin–orbit coupling. The plasma frequency is Drude's, unscreened. All electrons are taken to have one mean free path λ, which isn't calculated. Correlations that make electrons heavier are left out."], "structure": {"cell": {"a": 12.804, "b": 12.923, "c": 6.423}, "sites": [["Ca", "8j", 0.1264, 0.2472, 0], ["Mg", "4a", 0, 0, 0.25], ["Mg", "8j", 0.1235, 0.6392, 0], ["In", "4b", 0.5, 0, 0.25], ["In", "8f", 0.246, 0, 0.25], ["In", "8j", 0.1223, 0.8523, 0]], "relaxed_in": "r²SCAN", "starting_structure": "a calculated one from the Alexandria database"}, "values": {"plasma_frequency_eV": 3.61, "rms_fermi_velocity_1e5_m_per_s": 7.15, "resistivity_times_mean_free_path_1e-16_ohm_m2": 28.6, "lowest_plasma_frequency_eV": 1.96, "highest_plasma_frequency_eV": 4.33, "resistivity_times_mean_free_path_along_best_axis_1e-16_ohm_m2": 20.8, "resistivity_times_mean_free_path_along_worst_axis_1e-16_ohm_m2": 84.0}, "ground_state": {"method": "r²SCAN", "program": "dft", "energy_above_hull_meV_per_atom": 101, "magnetic_order": "none"}, "notes_on_the_results": {"notes": ["The plasma frequency is 4.33 eV along c, 4.07 along a and 1.96 along b, with a root mean square of 3.61. On their own k-mesh, these sums have 0.26 states per eV and atom at the Fermi level.", "The resistivity times λ is 20.8 × 10⁻¹⁶ Ω m² along c, 22.2 along a and 84.0 along b, with a harmonic mean of 28.6."]}, "run_times": {"this_property": ["r²SCAN single point with band energies, 7 runs (20 atoms, 81 k-points): from 20 s (bands at 31 k-points) to 1.8 min (bands at 320 k-points) on 16 vCPUs (Intel Xeon), summing to 8.3 min.", "BoltzTraP2, band interpolation and Boltzmann transport, 4 runs (20 atoms): from 3 s (7 bands, 31 irreducible k-points) to 5 s (8 bands, 463 irreducible k-points) on 4 vCPUs (AMD EPYC), summing to 16 s.", "Together these used 2.2 vCPU-hours."]}}